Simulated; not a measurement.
{"formula": "K2MnZr2Te6", "space_group": "C2/m", "property": "relaxed structure and formation energy", "method": {"name": "r²SCAN+rVV10", "program": "dft"}, "notes": ["A learned potential took the relaxation's first steps, and DFT finished it. No distortion of lower symmetry was looked for, except any that an order of spins or orbitals brings, so the crystal may be unstable against one.", "The values with spin–orbit coupling rest on a further run, with no atom moved and the spins started along c. All the others leave it out.", "The hull is built from a list of measured and predicted phases of these elements, in the same method. Most of those were relaxed by a learned potential and then loosely by DFT, which in a few left the potential's cell as it was.", "In our tests the cohesive energies of 22 transition metals missed by 0.4 eV per atom on average, and a compound carries its elements' errors in proportion.", "A label such as Te1 counts that element's sites, in the structure's order.", "The formation energy is relative to bcc K, antiferromagnetic δ-Mn (lower in r²SCAN+rVV10 than its usual form), ω-Zr (lower in r²SCAN+rVV10 than its usual form) and trigonal Te.", "Our list of phases has no other structure of this formula, so none was compared.", "Its gap is called direct or indirect in the zone of the magnetic cell, which is twice as large as the crystal's primitive cell and folds its bands.", "Without a U, the gap in r²SCAN+rVV10 of a compound with moments on an open d shell can be several times too narrow.", "With spin–orbit coupling a gap in r²SCAN+rVV10 is usually too narrow, so it needn't be nearer the real one than the gap without.", "r²SCAN+rVV10 can choose the wrong magnetic order, or give one to a crystal that really has none."], "caution": "Some of these results are doubtful; see the notes after them.", "structure": {"cell": {"a": 7.206, "b": 12.488, "c": 8.61, "beta": 106.3}, "sites": [["K", "4g", 0, 0.1664, 0], ["Mn", "2c", 0, 0, 0.5], ["Zr", "4h", 0, 0.332, 0.5], ["Te", "4i", 0.2706, 0, 0.2998], ["Te", "8j", 0.2351, 0.165, 0.7005]], "relaxed_in": "r²SCAN+rVV10", "before_relaxation": {"source": "a calculated one from the Alexandria database", "space_group": "C2/m", "cell": {"a": 7.217, "b": 12.56, "c": 8.815, "beta": 106.3}, "sites": [["K", "4g", 0, 0.1667, 0], ["Mn", "2c", 0, 0, 0.5], ["Zr", "4h", 0, 0.3317, 0.5], ["Te", "4i", 0.2661, 0, 0.3058], ["Te", "8j", 0.2338, 0.1643, 0.6967]]}}, "values": {"formation_energy_eV_per_atom": -1.042, "energy_above_hull_meV_per_atom": 26, "cohesive_energy_eV_per_atom": 3.98, "band_gap_eV": 0.62, "gap_is_direct": true, "least_direct_gap_eV": 0.62, "density_g_per_cm3": 4.83, "volume_Å3_per_atom": 33.8, "magnetic_order": "antiferromagnetic", "kind_of_order_is_decided_in_this_method": true, "net_moment_μB_per_formula_unit": 0.0, "formation_energy_with_spin_orbit_eV_per_atom": -1.035, "band_gap_with_spin_orbit_eV": 0.32, "dimensions_of_bonding": 3, "is_polar": false, "nearest_neighbours_Å": {"Mn–Te": 2.91, "Zr–Te": 2.91, "K–Te": 3.46}, "neighbours": {"K": "6 Te at 3.46 Å", "Mn": "6 Te (4 at 2.91 and 2 at 2.94 Å) [MnTe₆ octahedron]", "Zr": "6 Te (2 at 2.91, 2 at 2.92 and 2 at 2.93 Å) [ZrTe₆ octahedron]", "Te1": "2 Zr at 2.92 Å, 1 Mn at 2.94 Å and 2 K at 3.46 Å", "Te2": "1 Mn at 2.91 Å, 2 Zr at 2.91 and 2.93 Å and 2 K at 3.46 Å"}, "lowest_mixture_of_other_formulas": [{"formula": "ZrTe2", "space_group": "P-3m1", "share_of_atoms": 0.364, "formation_energy_eV_per_atom": -1.057, "structure_is_from": "the Materials Project"}, {"formula": "K2ZrTe3", "space_group": "P2_1/m", "share_of_atoms": 0.364, "formation_energy_eV_per_atom": -1.216, "structure_is_from": "OQMD"}, {"formula": "K2Mn3Te4", "space_group": "Ibam", "share_of_atoms": 0.273, "formation_energy_eV_per_atom": -0.887, "structure_is_by_analogy": true}], "energy_above_that_mixture_meV_per_atom": 26}, "notes_on_the_results": {"notes": ["Through its 6 Te, Mn shares edges with 6 Zr. Through its 6 Te, Zr shares edges with 3 Mn and 3 Zr. That count leaves out K.", "Its band edges weren't searched for again with spin–orbit coupling, so its gap with that may be too wide."], "on_the_method": {"known_error": "On compounds with a large volume per atom in our tests, it missed measured formation enthalpies by 0.06 eV per atom and volumes by 1.7% on average. Its competing phases and elements may have used any of our builds. Put on one zero, their energies agreed within 0.13 meV per atom in nine of ten, but about one magnetic run in fifty ended in another state."}}, "run_times": {"relaxation_and_ground_state": ["The learned potential PET-OMat, first guess at the structure, which DFT may not use (11 atoms): 12 s on 4 vCPUs (Intel Xeon).", "r²SCAN+rVV10 single point (11 atoms, 30 k-points, spin-polarised): 27 s on 4 vCPUs (Intel Xeon).", "r²SCAN+rVV10 single point, 11 runs (spin-polarised): from 9 s (11 atoms, 60 k-points, light settings) to 67 s (22 atoms, 72 k-points) on 16 vCPUs (Intel Xeon), summing to 5.1 min.", "r²SCAN+rVV10 relaxation (11 atoms, 48 k-points, spin-polarised, 5 steps): 24 s on 16 vCPUs (Intel Xeon).", "r²SCAN+rVV10 single point with band energies, 4 runs (22 atoms, spin-polarised): from 38 s (18 k-points, bands at 12 k-points) to 3.8 min (72 k-points, bands at 128 k-points) on 16 vCPUs (Intel Xeon), summing to 7.1 min.", "r²SCAN+rVV10+SOC single point with band energies (22 atoms, 18 k-points, bands at 12 k-points): 2.5 min on 16 vCPUs (Intel Xeon).", "Together these used 4.1 vCPU-hours."]}}